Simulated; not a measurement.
{"title": "First ligand exchange, on hydroxylated wurtzite ZnO(10-10), with 3.0 terminal OH, 3.0 bridging OH and 3.0 H₂O per nm²: Si₂Cl₆ binds at O–H and loses Cl as HCl", "sort": "first ligand exchange", "process": "Steps of this sort occur in a precursor's half-cycle of atomic layer deposition. These molecules and this surface are one of many combinations that were calculated for comparison, and need not be a working process.", "equation": "O–H* + Si₂Cl₆ → O–Si(SiCl₃)Cl₂* + HCl", "notation": "A star marks what is bound to the surface. SiCl₃ is trichlorosilyl.", "surface": "hydroxylated wurtzite ZnO(10-10), with 3.0 terminal OH, 3.0 bridging OH and 3.0 H₂O per nm²", "molecules": ["Si₂Cl₆, hexachlorodisilane (HCDS)", "HCl, hydrogen chloride"], "series": [{"series": "on several surfaces: Si₂Cl₆ binds at X–H and loses Cl as HCl", "what_changes": "the surface", "here": "hydroxylated wurtzite ZnO(10-10), with 3.0 terminal OH, 3.0 bridging OH and 3.0 H₂O per nm²"}, {"series": "on hydroxylated wurtzite ZnO(10-10), with 3.0 terminal OH, 3.0 bridging OH and 3.0 H₂O per nm²: a precursor of Si binds at O–H and loses Cl as HCl", "what_changes": "the rest of the precursor", "here": "Si₂Cl₆"}], "method": {"slab": "The slab was cut from the bulk crystal, with 4 bilayers, of which the lowest 2 are held. Water was partly split on it, at places that were sought with the learned potential PET-MAD and ranked in r²SCAN+rVV10. Its back has the same ending, which is held too. The cell has r²SCAN+rVV10's own lattice constants. For this record DFT relaxed all but the 88 held atoms of the slab's 176 (Zn₆₄H₃₂O₈₀), in a periodic cell of 12.90 by 10.39 Å at 90° (1.34 nm²) that is 32.5 Å high.", "dft": "Plane-wave PAW DFT in our DFT code, with a cutoff of 540 eV (around which the plane waves fade out), the Γ point alone, Gaussian smearing of 0.01 eV and a dipole correction. Each gas is one molecule in a box, at the same cutoff. Structures were converged on r²SCAN+rVV10's own forces, to 0.03 eV/Å unless a doubt says otherwise, by our optimiser, in which a learned potential only chooses the next point. Each energy is then a single point with a search for lower electronic states, magnetic ones included. The values in HSE06-D3(BJ), rev-vdW-DF2, RPBE and ωB97M-V are such single points on r²SCAN+rVV10's structures, and not those methods' own minima or saddles. RPBE has no dispersion term, so can put a state that dispersion binds, as it does a large adsorbed molecule, far too high.", "search": "Paths were searched with the potential PET-MAD (PET-MAD-S 1.6, learned from r²SCAN without spin), with D3(BJ) added. From 20 choices of reacting atoms it relaxed 224 poses with the bonds half made, tried to climb from 44 of them to saddles, and drove the bonds from 20 other starts, and found 5 paths, repeats included. The choices were of these sorts: at an OH bonded to one Zn, with that group's own hydrogen; at an OH₂ bonded to one Zn, with that group's own hydrogen; at an OH bonded to three Zn, with that group's own hydrogen; at an OH₂ bonded to one Zn, with the proton of a neighbour, an OH bonded to one Zn; at an OH bonded to three Zn, with the proton of a neighbour, an OH bonded to one Zn; at an OH bonded to one Zn, with the proton of a neighbour, an OH bonded to three Zn; at an OH bonded to one Zn, with the proton of a neighbour, an OH₂ bonded to one Zn. A second learned potential made 177 further searches for saddles and relaxed 200 poses of the adsorbed gas. The path that is given began as the second potential's proposal. 4 of the lowest paths were then tried in DFT. The record gives one that runs downhill from the gas if there is one, and otherwise the lowest, preferring those without side reactions. Each saddle has a negative curvature in DFT, and was followed down on both sides. A lower path, or another reaction altogether, may exist. Any barrier between the gas and the path's start wasn't searched for in DFT.", "zero_point_terms": "They are harmonic, from the vibrations of 11 atoms at and around the reacting bonds, with all the others held. Each is for r²SCAN+rVV10's own states, and needn't suit a method whose value is between others.", "warnings": "The optimiser's points go through the program's interface for dynamics, which can warn of a trajectory's energy whenever the search jumps to an unrelated structure. A real change of electronic state at a given structure shows against its single point, and is then listed as a doubt."}, "known_errors": ["This sort of step missed our check against measurements. Against 4 measured apparent activation energies, of silanes with silica's OH and of water with Al–CH₃, with zero-point terms added, r²SCAN+rVV10 was off by 0.27 eV on average (31% of their mean size), and too low in 2. On the same structures the error was 0.26 eV (30%) in HSE06-D3(BJ), 0.28 eV (33%) in rev-vdW-DF2, 0.48 eV (56%) in RPBE. Of 5 differences over 0.3 eV between those cases, r²SCAN+rVV10 had the right sign in 3, and was off by 0.45 eV (55%) on average. One reference was measured in supercritical CO₂, and one is our slope through two measured rates. No barrier of a metal precursor, or on a nitride, was checked. As a rough test of energies, one molecule's ligand exchanges in r²SCAN+rVV10 released this share of a whole cycle's measured heat, which includes the film's condensation: 72% for Al₂O₃.", "In 97 random steps of this kind, searched with one potential, a second search with twice the tries found a path more than 0.1 eV lower, or one with no barrier, in 16, where barriers averaged 0.9 eV. Three slower ones hadn't ended, and neither search can find a mechanism that wasn't among its routes.", "On our structures, mostly of non-metals, VASP's single points repeated 133 of r²SCAN+rVV10's barriers to 0.008 eV on average (1% of their mean size), and 159 reaction energies to 0.012 eV (1%). A finer k-mesh moved such values by under 0.01 eV on average (under 1%), and by 0.17 eV at most.", "Energies are electronic ones, extrapolated to no smearing, with no zero-point, thermal or entropy terms and no spin–orbit coupling. They hold for this slab and coverage, and the slab's size wasn't varied for this case."], "doubts": ["Some of these results are doubtful; see the notes after them."], "reacting_bonds": {"site_and_mechanism": "at an OH bonded to one Zn, with that group's own hydrogen", "bonds_to_form": ["H173–Cl182", "Si177–O164"], "bonds_to_break": ["O164–H173", "Si177–Cl182"]}, "outcome": "Three saddles were found on the path.", "values": [{"quantity": "barrier"}, {"quantity": "saddle's energy from the gas"}, {"quantity": "reverse barrier, out of an earlier well"}, {"quantity": "largest rise", "definition": "Each method's own largest rise from one state to a later one, between the reactants and the products, among the states that it calculated. In r²SCAN+rVV10 it's from intermediate 4 to the products apart.", "eV": {"r²SCAN+rVV10": 0.4, "HSE06-D3(BJ)": 0.43, "rev-vdW-DF2": 0.4, "RPBE": 0.98, "ωB97M-V": 0.35}, "agreement": "The slab's 4 methods with dispersion span 0.08 eV, or 20% of r²SCAN+rVV10's value.", "zero_point_term_to_add_eV": {"r²SCAN+rVV10": -0.1}}, {"quantity": "adsorption energy", "definition": "The energy of intermediate 2 less that of the reactants apart. It's negative where the gas binds. In that state O164–Si177 formed already, though none of the step's bonds has parted. But that state lies past the path's highest saddle, so it isn't the one in which the gas first binds. Only places near the reacting sites were searched.", "eV": {"r²SCAN+rVV10": -1.12, "HSE06-D3(BJ)": -1.18, "rev-vdW-DF2": -0.8, "RPBE": 0.76, "ωB97M-V": -1.16}, "agreement": "The slab's 4 methods with dispersion agree on the sign, and span 0.38 eV, or 34% of r²SCAN+rVV10's value. RPBE, without dispersion, has the opposite sign to r²SCAN+rVV10.", "zero_point_term_to_add_eV": {"r²SCAN+rVV10": 0.04}}, {"quantity": "reaction energy", "definition": "The energy of the products apart less that of the reactants apart. It's negative where the step releases energy. The surface after was relaxed from this path's end, and may not be in its lowest form.", "eV": {"r²SCAN+rVV10": -0.91, "HSE06-D3(BJ)": -1.02, "rev-vdW-DF2": -0.74, "RPBE": 0.12, "ωB97M-V": -0.99}, "agreement": "The slab's 4 methods with dispersion agree on the sign, and span 0.28 eV, or 31% of r²SCAN+rVV10's value. RPBE, without dispersion, has the opposite sign to r²SCAN+rVV10.", "zero_point_term_to_add_eV": {"r²SCAN+rVV10": -0.12}}, {"quantity": "reaction energy before anything leaves", "definition": "The energy of the path's end less that of the reactants apart.", "eV": {"r²SCAN+rVV10": -1.15, "HSE06-D3(BJ)": -1.19, "rev-vdW-DF2": -0.9, "RPBE": 0.37, "ωB97M-V": -1.17}, "agreement": "The slab's 4 methods with dispersion agree on the sign, and span 0.29 eV, or 25% of r²SCAN+rVV10's value. RPBE, without dispersion, has the opposite sign to r²SCAN+rVV10.", "zero_point_term_to_add_eV": {"r²SCAN+rVV10": -0.05}}, {"quantity": "desorption energy of what leaves", "definition": "The energy of the products apart less that of the path's end. It includes the surface's relaxation afterwards, and no barrier to it was searched for.", "eV": {"r²SCAN+rVV10": 0.24, "HSE06-D3(BJ)": 0.16, "rev-vdW-DF2": 0.16, "RPBE": -0.25, "ωB97M-V": 0.18}, "agreement": "The slab's 4 methods with dispersion agree on the sign, and span 0.08 eV, or 33% of r²SCAN+rVV10's value. RPBE, without dispersion, has the opposite sign to r²SCAN+rVV10.", "zero_point_term_to_add_eV": {"r²SCAN+rVV10": -0.06}}], "notes": ["Where two minima follow each other on the path, the saddle between them wasn't located. They can differ in conformation or in bonding.", "A separate search over sites and conformers found no product of this equation alone that lies more than 0.05 eV below this path's."], "states": {"about": "All of these are r²SCAN+rVV10's, unless a key names another method. An atom's number is its place in the cell, and a bonded neighbour is any atom within about 1.3 times the sum of the covalent radii, which at a saddle can be a mere contact. Energies count from the surface before the step, with any arriving gas far away. An imaginary wavenumber is from DFT's curvature along a direction that the optimiser's model gave, so its size is a lower limit. Stiff vibrations are the harmonic ones above 1300 cm⁻¹, of the atoms around the reacting bonds alone. Bader's charges are left out where their basins were doubtful, and on a slab with covalent bonds between like atoms, where their signs can mislead. Löwdin's are on another scale, and are too positive by the electrons that their orbitals miss, as their mean shows. A slab's gap and edges are those of the whole thin slab at its k-points, surface states and underside included, so they aren't the material's own. Where a molecule has no bound empty level, its LUMO is a state of its box. The dipole is the whole cell's, and is positive where its positive end is on top.", "in_order": [{"state": "the surface before the step", "is": "a minimum", "lengths_Å": {"O164–H173": 0.96}, "stiff_vibrations_per_cm": [3836], "bonded_neighbours_Å": {"O164": "H173 0.96, Zn149 1.93", "H173": "O164 0.96"}, "bader_charges_e": {"O164": -1.25, "H173": 0.56}, "loewdin_charges_e": {"O164": -0.93, "H173": 0.41, "mean of all atoms": 0.07}, "gap_eV": {"r²SCAN+rVV10": 1.8, "HSE06-D3(BJ)": 3.14}, "band_edges_from_the_vacuum_eV": {"r²SCAN+rVV10": {"highest_filled": -5.87, "lowest_empty": -4.07}, "HSE06-D3(BJ)": {"highest_filled": -6.81, "lowest_empty": -3.67}}, "dipole_e_Å": -0.04}, {"state": "the arriving gas", "is": "a molecule of Si₂Cl₆", "lengths_Å": {"Si177–Cl182": 2.03}, "bonded_neighbours_Å": {"Si177": "Cl184 2.03, Cl182 2.03, Cl183 2.03, Si179 2.33", "Cl182": "Si177 2.03"}, "bader_charges_e": {"Si177": 2.27, "Cl182": -0.76}, "loewdin_charges_e": {"Si177": 0.91, "Cl182": -0.2, "mean of all atoms": 0.08}, "homo_lumo_gap_eV": {"r²SCAN+rVV10": 6.07, "HSE06-D3(BJ)": 6.81}}, {"state": "the adsorbed complex", "is": "a minimum off the path, the lowest that was found with the gas whole, which may lie at another site", "energy_eV": -0.71, "lengths_Å": {"Si177–Cl182": 2.05, "Si179–O162": 3.05, "Si177–O162": 3.06}, "stiff_vibrations_per_cm": [3841], "bonded_neighbours_Å": {"O162": "H159 1.01, H169 1.02, Zn141 2.05", "Si177": "Cl183 2.04, Cl184 2.04, Cl182 2.05, Si179 2.37", "Si179": "Cl178 2.04, Cl181 2.04, Cl180 2.04, Si177 2.37", "Cl182": "Si177 2.05"}, "bader_charges_e": {"O162": -1.28, "Si177": 2.25, "Si179": 2.29, "Cl182": -0.76, "sum over the atoms from the gas": 0.0}, "loewdin_charges_e": {"O162": -0.77, "Si177": 0.9, "Si179": 0.91, "Cl182": -0.2, "mean of all atoms": 0.07}, "gap_eV": {"r²SCAN+rVV10": 1.81, "HSE06-D3(BJ)": 3.15}, "dipole_e_Å": -0.14}, {"state": "the path's start", "is": "a minimum", "energy_eV": -0.58, "lengths_Å": {"H173–Cl182": 2.92, "Si177–O164": 3.64, "O164–H173": 0.96, "Si177–Cl182": 2.04}}, {"state": "saddle 1", "is": "a saddle", "energy_eV": -0.33, "lengths_Å": {"H173–Cl182": 2.76, "Si177–O164": 2.54, "O164–H173": 0.97, "Si177–Cl182": 2.05}, "angles_deg": {"O164–H173–Cl182": 91, "Si177–Cl182–H173": 67, "H173–O164–Si177": 90, "Cl182–Si177–O164": 79}, "imaginary_wavenumber_per_cm": 147, "stiff_vibrations_per_cm": [3764], "bonded_neighbours_Å": {"O164": "H173 0.97, Zn149 1.93", "H173": "O164 0.97", "Si177": "Cl182 2.05, Cl184 2.05, Cl183 2.06, Si179 2.34", "Cl182": "Si177 2.05"}, "loewdin_charges_e": {"O164": -0.92, "H173": 0.38, "Si177": 0.9, "Cl182": -0.2, "mean of all atoms": 0.07}, "gap_eV": {"r²SCAN+rVV10": 1.81, "HSE06-D3(BJ)": 3.15}, "dipole_e_Å": -0.53}, {"state": "intermediate 1", "is": "a minimum", "energy_eV": -0.92, "lengths_Å": {"H173–Cl182": 2.85, "Si177–O164": 1.77, "O164–H173": 0.98, "Si177–Cl182": 2.11}}, {"state": "intermediate 2", "is": "a minimum", "energy_eV": -1.12, "lengths_Å": {"H173–Cl182": 2.58, "Si177–O164": 1.7, "O164–H173": 0.99, "Si177–Cl182": 2.31}, "stiff_vibrations_per_cm": [3265], "bonded_neighbours_Å": {"O164": "H173 0.99, Si177 1.70, Zn149 2.02", "H173": "O164 0.99", "Si177": "O164 1.70, Cl183 2.05, Cl184 2.24, Cl182 2.31, Si179 2.36", "Cl182": "Si177 2.31"}, "bader_charges_e": {"O164": -1.46, "H173": 0.65, "Si177": 2.43, "Cl182": -0.74}, "loewdin_charges_e": {"O164": -0.81, "H173": 0.39, "Si177": 1.01, "Cl182": -0.39, "mean of all atoms": 0.07}, "gap_eV": {"r²SCAN+rVV10": 1.81, "HSE06-D3(BJ)": 3.13}, "dipole_e_Å": -0.7}, {"state": "saddle 2", "is": "a saddle", "energy_eV": -1.08, "lengths_Å": {"H173–Cl182": 2.56, "Si177–O164": 1.67, "O164–H173": 0.99, "Si177–Cl182": 2.73}, "angles_deg": {"O164–H173–Cl182": 98, "Si177–Cl182–H173": 50, "H173–O164–Si177": 111, "Cl182–Si177–O164": 77}, "imaginary_wavenumber_per_cm": 63, "stiff_vibrations_per_cm": [3286], "bonded_neighbours_Å": {"O164": "H173 0.99, Si177 1.67, Zn149 2.04", "H173": "O164 0.99", "Si177": "O164 1.67, Cl183 2.03, Cl184 2.12, Si179 2.34", "Cl182": "none"}, "bader_charges_e": {"O164": -1.47, "H173": 0.66, "Si177": 2.31, "Cl182": -0.71}, "loewdin_charges_e": {"O164": -0.8, "H173": 0.4, "Si177": 1.03, "Cl182": -0.53, "mean of all atoms": 0.07}, "gap_eV": {"r²SCAN+rVV10": 1.81, "HSE06-D3(BJ)": 3.12}, "dipole_e_Å": -0.66}, {"state": "intermediate 3", "is": "a minimum", "energy_eV": -1.13, "lengths_Å": {"H173–Cl182": 2.78, "Si177–O164": 1.67, "O164–H173": 0.99, "Si177–Cl182": 3.12}, "other_bonds_since_the_reactants": "Si179–Cl182 formed"}, {"state": "intermediate 4", "is": "a minimum", "energy_eV": -1.3, "lengths_Å": {"H173–Cl182": 1.76, "Si177–O164": 1.64, "O164–H173": 1.06, "Si177–Cl182": 3.7}, "stiff_vibrations_per_cm": [2080], "bonded_neighbours_Å": {"O164": "H173 1.06, Si177 1.64, Zn149 2.04", "H173": "O164 1.06", "Si177": "O164 1.64, Cl183 2.03, Cl184 2.05, Si179 2.33", "Cl182": "none"}, "bader_charges_e": {"O164": -1.49, "H173": 0.6, "Si177": 2.31, "Cl182": -0.7}, "loewdin_charges_e": {"O164": -0.82, "H173": 0.33, "Si177": 1.05, "Cl182": -0.52, "mean of all atoms": 0.07}, "gap_eV": {"r²SCAN+rVV10": 1.81, "HSE06-D3(BJ)": 3.15}, "dipole_e_Å": -0.42}, {"state": "saddle 3", "is": "a saddle", "energy_eV": -1.09, "lengths_Å": {"H173–Cl182": 1.29, "Si177–O164": 1.59, "O164–H173": 2.35, "Si177–Cl182": 4.2}, "angles_deg": {"O164–H173–Cl182": 141, "Si177–Cl182–H173": 26, "H173–O164–Si177": 102, "Cl182–Si177–O164": 52}, "imaginary_wavenumber_per_cm": 106, "stiff_vibrations_per_cm": [2791], "bonded_neighbours_Å": {"O164": "Si177 1.59, Zn149 1.95", "H173": "Cl182 1.29", "Si177": "O164 1.59, Cl183 2.06, Cl184 2.08, Si179 2.33", "Cl182": "H173 1.29"}, "loewdin_charges_e": {"O164": -0.96, "H173": 0.26, "Si177": 1.04, "Cl182": -0.18, "mean of all atoms": 0.07}, "gap_eV": {"r²SCAN+rVV10": 1.81, "HSE06-D3(BJ)": 3.15}, "dipole_e_Å": -0.41}, {"state": "the path's end", "is": "a minimum", "energy_eV": -1.15, "lengths_Å": {"H173–Cl182": 1.31, "Si177–O164": 1.59, "O164–H173": 3.27, "Si177–Cl182": 4.06}, "stiff_vibrations_per_cm": [2545], "bonded_neighbours_Å": {"O164": "Si177 1.59, Zn149 1.94", "H173": "Cl182 1.31", "Si177": "O164 1.59, Cl183 2.07, Cl184 2.07, Si179 2.34", "Cl182": "H173 1.31"}, "loewdin_charges_e": {"O164": -0.95, "H173": 0.26, "Si177": 1.05, "Cl182": -0.21, "mean of all atoms": 0.07}, "gap_eV": {"r²SCAN+rVV10": 1.81, "HSE06-D3(BJ)": 3.15}, "dipole_e_Å": -0.57}, {"state": "the surface after the step", "is": "a minimum", "lengths_Å": {"Si177–O164": 1.59}, "bonded_neighbours_Å": {"O164": "Si177 1.59, Zn149 1.94", "Si177": "O164 1.59, Cl183 2.05, Cl184 2.06, Si179 2.33"}, "loewdin_charges_e": {"O164": -0.97, "Si177": 1.08, "mean of all atoms": 0.07}, "gap_eV": {"r²SCAN+rVV10": 1.81, "HSE06-D3(BJ)": 3.15}, "band_edges_from_the_vacuum_eV": {"r²SCAN+rVV10": {"highest_filled": -6.35, "lowest_empty": -4.54}, "HSE06-D3(BJ)": {"highest_filled": -7.3, "lowest_empty": -4.15}}, "dipole_e_Å": -0.4}, {"state": "the leaving gas", "is": "a molecule of HCl", "lengths_Å": {"H173–Cl182": 1.28}, "stiff_vibrations_per_cm": [2973], "bonded_neighbours_Å": {"H173": "Cl182 1.28", "Cl182": "H173 1.28"}, "bader_charges_e": {"H173": 0.29, "Cl182": -0.29}, "loewdin_charges_e": {"H173": 0.28, "Cl182": -0.19, "mean of all atoms": 0.05}, "homo_lumo_gap_eV": {"r²SCAN+rVV10": 7.77, "HSE06-D3(BJ)": 8.29}}]}, "structures": {"about": "Positions in Å of the reacting groups and the atoms that hold them, with the vacuum along +z. The slab is periodic in its plane, so two bonded atoms may be printed a cell apart. The minima and saddles are r²SCAN+rVV10's.", "the path's start": "Zn149 1.61 7.70 17.78; O164 1.89 6.55 19.31; H173 1.24 6.62 20.01; Si177 1.62 9.03 21.96; Cl178 -0.29 10.45 24.61; Si179 1.44 10.69 23.58; Cl180 3.02 10.57 24.85; Cl181 1.44 12.53 22.68; Cl182 1.53 7.20 22.86; Cl183 0.06 9.21 20.67; Cl184 3.39 9.23 20.99", "saddle 1": "Zn149 1.61 7.74 17.80; O164 1.74 6.91 19.53; H173 0.88 6.54 19.79; Si177 1.66 8.48 21.53; Cl178 -0.14 9.66 24.43; Si179 1.58 9.94 23.36; Cl180 3.18 9.65 24.59; Cl181 1.61 11.89 22.71; Cl182 1.59 6.66 22.46; Cl183 -0.04 9.09 20.53; Cl184 3.44 9.05 20.68", "saddle 2": "Zn149 1.57 7.80 17.68; O164 0.92 7.18 19.51; H173 0.00 6.80 19.52; Si177 1.67 7.02 20.99; Cl178 2.19 4.61 23.65; Si179 3.04 5.41 22.00; Cl180 3.86 3.95 20.81; Cl181 4.73 6.43 22.67; Cl182 0.57 4.55 20.61; Cl183 0.37 7.67 22.41; Cl184 3.03 8.60 20.60", "saddle 3": "Zn149 1.59 7.72 17.73; O164 1.47 6.90 19.50; H173 -0.03 5.23 20.23; Si177 1.55 7.84 20.78; Cl178 -0.07 5.97 23.48; Si179 1.71 6.71 22.82; Cl180 3.04 5.18 22.53; Cl181 2.45 7.95 24.25; Cl182 -0.07 3.97 20.50; Cl183 0.02 9.21 20.87; Cl184 3.32 8.94 20.74", "the path's end": "Zn149 1.64 7.74 17.75; O164 1.95 7.06 19.55; H173 -0.74 5.33 20.26; Si177 1.75 7.95 20.85; Cl178 -0.15 6.26 23.48; Si179 1.73 6.79 22.89; Cl180 2.91 5.13 22.71; Cl181 2.51 7.97 24.36; Cl182 0.01 4.30 20.54; Cl183 0.03 9.09 20.73; Cl184 3.33 9.27 21.03"}, "notes_on_the_results": {"doubts": ["Another proposed path, which might be lower, came to nothing in DFT. It reacted in another way first.", "One of the potential's lowest adsorbed complexes reacted as DFT relaxed it, by this step or another, so there may be a way with no barrier, or a deeper well before the saddle."]}, "run_times": ["search for the step's paths with the learned potential PET-MAD and D3(BJ) (184 atoms): 10,819 s on 16 vCPUs (AMD EPYC).", "first guesses at the step's saddles with the learned potential PET-MAD and D3(BJ) (184 atoms): 492 s on 16 vCPUs (Intel Xeon).", "searches for saddles and their ends with a learned potential, and not DFT, 3 runs (184 atoms): 19 to 816 s each on one shared H100.", "turning groups about their bonds, with no energies: 2 s on 4 vCPUs (Intel Xeon).", "relaxations with a learned potential, and not DFT, 2 runs (182 to 184 atoms): 35 to 52 s each on one shared H100.", "checks of the proposed structures with the learned potential PET-MAD and D3(BJ), 2 runs (184 atoms): 31 to 218 s each on 8 vCPUs (Intel Xeon).", "r²SCAN+rVV10 relaxation in our DFT code, with the learned potential PET-MAD choosing the steps, 10 runs (176 to 184 atoms): 60 to 406 s each on 16 vCPUs (AMD EPYC, Intel Xeon).", "r²SCAN+rVV10 single point in our DFT code, with a search for lower electronic states, 19 runs (176 to 184 atoms): 91 to 358 s each on 16 vCPUs (AMD EPYC, AMD EPYC 9755, AMD EPYC 9R45, Intel Xeon, Intel Xeon 6975P-C).", "r²SCAN+rVV10 relaxation of a molecule in our DFT code, with the learned potential PET-MAD choosing the steps, 2 runs (2 to 8 atoms): 18 s each on 8 vCPUs (AMD EPYC, Intel Xeon).", "r²SCAN+rVV10 single point of a molecule in our DFT code, with a search for lower electronic states, 2 runs (2 to 8 atoms): 25 to 45 s each on 8 vCPUs (AMD EPYC, Intel Xeon).", "r²SCAN+rVV10 search for saddles and their ends in our DFT code, with the learned potential PET-MAD choosing the steps (184 atoms): 3,590 s on 16 vCPUs (AMD EPYC).", "search for the lowest product with the learned potential PET-MAD and D3(BJ) (184 atoms): 642 s on 16 vCPUs (AMD EPYC).", "rev-vdW-DF2 single point of a molecule in our DFT code, with a search for lower electronic states, 2 runs (2 to 8 atoms): 22 to 36 s each on 8 vCPUs (AMD EPYC 9755, Intel Xeon).", "RPBE single point of a molecule in our DFT code, with a search for lower electronic states, 2 runs (2 to 8 atoms): 7 to 17 s each on 8 vCPUs (AMD EPYC 9755, Intel Xeon).", "HSE06-D3(BJ) single point of a molecule in our DFT code, with a search for lower electronic states (8 atoms): 10 s on one H200.", "ωB97M-V single point of a molecule in our DFT code, with a search for lower electronic states (8 atoms): 16 s on one H200.", "HSE06-D3(BJ) single point of a molecule in our DFT code, with a search for lower electronic states (2 atoms): 37 s on 8 vCPUs (Intel Xeon).", "ωB97M-V single point of a molecule in our DFT code, with a search for lower electronic states (2 atoms): 48 s on 8 vCPUs (AMD EPYC 9755).", "rev-vdW-DF2 single point in our DFT code, with a search for lower electronic states (176 atoms): 49 s on 16 vCPUs (AMD EPYC).", "RPBE single point in our DFT code, with a search for lower electronic states (176 atoms): 50 s on 16 vCPUs (AMD EPYC).", "HSE06-D3(BJ) single point in our DFT code, with a search for lower electronic states (176 atoms): 21 s on one H100.", "ωB97M-V single point in our DFT code, with a search for lower electronic states (176 atoms): 39 s on one H100.", "rev-vdW-DF2 single points on 8 structures in our DFT code, with a search for lower electronic states (184 atoms): 576 s on 16 vCPUs (AMD EPYC).", "RPBE single points on 8 structures in our DFT code, with a search for lower electronic states (184 atoms): 591 s on 16 vCPUs (AMD EPYC).", "HSE06-D3(BJ) single points on 8 structures in our DFT code, with a search for lower electronic states (184 atoms): 4,014 s on 16 vCPUs (Intel Xeon).", "ωB97M-V single points on 8 structures in our DFT code, with a search for lower electronic states (184 atoms): 397 s on one H100.", "r²SCAN+rVV10 force constants by finite differences in our DFT code, 9 runs (176 to 184 atoms): 321 to 1,598 s each on 16 vCPUs (AMD EPYC, AMD EPYC 9755, Intel Xeon).", "r²SCAN+rVV10 force constants by finite differences in our DFT code, 2 runs (2 to 8 atoms): 77 to 246 s each on 8 vCPUs (Intel Xeon)."]}